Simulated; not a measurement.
{"formula": "Ti6Mn5Ru", "space_group": "Immm", "property": "relaxed structure and formation energy", "method": {"name": "r²SCAN", "program": "dft", "known_error": "On magnetic metals in our tests, it missed measured formation enthalpies by 0.08 eV per atom and volumes by 2% on average. Its competing phases and elements may have used any of our builds. Put on one zero, their energies agreed within 0.13 meV per atom in nine of ten, but about one magnetic run in fifty ended in another state."}, "notes": ["A learned potential took the relaxation's first steps, and DFT finished it. No distortion of lower symmetry was looked for, except any that an order of spins or orbitals brings, so the crystal may be unstable against one.", "The hull is built from a list of measured and predicted phases of these elements, in the same method. Most of those were relaxed by a learned potential and then loosely by DFT, which in a few left the potential's cell as it was.", "In our tests the cohesive energies of 22 transition metals missed by 0.4 eV per atom on average, and a compound carries its elements' errors in proportion.", "The states at the Fermi level are averaged over about 0.1 eV.", "A label such as Ti1 counts that element's sites, in the structure's order.", "The formation energy is relative to ω-Ti (lower in r²SCAN than its usual form), antiferromagnetic δ-Mn (lower in r²SCAN than its usual form) and hcp Ru.", "Our list of phases has no other structure of this formula, so none was compared.", "r²SCAN can give a metal moments that are too large, or that the real one lacks, and can choose the wrong order."], "values": {"formation_energy_eV_per_atom": -0.243, "energy_above_hull_meV_per_atom": 3, "cohesive_energy_eV_per_atom": 4.46, "band_gap_eV": 0.0, "states_at_fermi_level_per_eV_per_atom": 0.78, "unenhanced_sommerfeld_coefficient_mJ_per_K2_per_mol_of_atoms": 1.83, "density_g_per_cm3": 6.57, "volume_Å3_per_atom": 13.97, "magnetic_order": "ferrimagnetic", "kind_of_order_is_decided_in_this_method": true, "net_moment_μB_per_formula_unit": 4.54, "dimensions_of_bonding": 3, "is_polar": false, "nearest_neighbours_Å": {"Ti–Mn": 2.59, "Ti–Ru": 2.62}, "neighbours": {"Ti1": "6 Mn (2 at 2.62, 2 at 2.63 and 2 at 2.67 Å), 2 Ru at 2.62 Å and 6 Ti (4 at 3.03 and 2 at 3.04 Å)", "Ti2": "7 Mn at 2.59 to 2.64 Å, 1 Ru at 2.63 Å and 6 Ti (4 at 3.03 and 2 at 3.04 Å)", "Mn1": "8 Ti (4 at 2.62 and 4 at 2.63 Å), 4 Mn at 3.03 Å and 2 Ru at 3.04 Å", "Mn2": "8 Ti (4 at 2.62, 2 at 2.63 and 2 at 2.64 Å) and 6 Mn (2 at 3.00, 2 at 3.03 and 2 at 3.04 Å)", "Mn3": "8 Ti (2 at 2.59, 4 at 2.62 and 2 at 2.67 Å), 4 Mn (2 at 3.00 and 2 at 3.04 Å) and 2 Ru at 3.07 Å", "Ru": "8 Ti (4 at 2.62 and 4 at 2.63 Å) and 6 Mn (2 at 3.04 and 4 at 3.07 Å)"}, "lowest_mixture_of_other_formulas": [{"formula": "Ti4Mn3Ru", "space_group": "P4/mmm", "share_of_atoms": 0.667, "formation_energy_eV_per_atom": -0.308, "structure_is_by_analogy": true}, {"formula": "TiMn", "space_group": "Pm-3m", "share_of_atoms": 0.333, "formation_energy_eV_per_atom": -0.124, "structure_is_by_analogy": true}], "energy_above_that_mixture_meV_per_atom": 3}, "structure": {"cell": {"a": 4.275, "b": 6.084, "c": 12.891}, "sites": [["Ti", "4g", 0, 0.2499, 0], ["Ti", "8l", 0, 0.2499, 0.3335], ["Mn", "2b", 0, 0.5, 0.5], ["Mn", "4i", 0, 0, 0.1663], ["Mn", "4j", 0.5, 0, 0.3293], ["Ru", "2c", 0.5, 0.5, 0]], "relaxed_in": "r²SCAN", "before_relaxation": {"source": "a calculated one from the Alexandria database", "space_group": "Immm", "cell": {"a": 4.245, "b": 6.024, "c": 12.748}, "sites": [["Ti", "4g", 0, 0.2453, 0], ["Ti", "8l", 0, 0.2523, 0.3317], ["Mn", "2b", 0, 0.5, 0.5], ["Mn", "4i", 0, 0, 0.1664], ["Mn", "4j", 0.5, 0, 0.3307], ["Ru", "2c", 0.5, 0.5, 0]]}}, "notes_on_the_results": {"notes": ["The relaxed crystal is itself among the listed phases, one from Alexandria."]}, "run_times": {"relaxation_and_ground_state": ["The learned potential PET-OMat, first guess at the structure, which DFT may not use (12 atoms): 7 s on 4 vCPUs (AMD EPYC).", "r²SCAN single point, 2 runs (12 atoms, spin-polarised): 49 s (64 k-points) and 75 s (243 k-points, light settings) on 4 vCPUs (AMD EPYC).", "r²SCAN single point, 2 runs (spin-polarised, light settings): 24 s (12 atoms, 243 k-points) and 33 min (24 atoms, 216 k-points) on 16 vCPUs (AMD EPYC).", "r²SCAN relaxation, 8 runs (spin-polarised): from 22 s (12 atoms, 240 k-points, 5 steps) to 4.2 min (48 atoms, 60 k-points, 14 steps) on 16 vCPUs (AMD EPYC), summing to 13 min.", "r²SCAN single point, 7 runs (12 atoms, 243 k-points, light settings): from 15 s to 76 s (spin-polarised) on 4 vCPUs (AMD EPYC), summing to 5.0 min.", "r²SCAN single point, 30 runs (spin-polarised): from 11 s (12 atoms, 400 k-points, light settings) to 2.9 min (24 atoms, 216 k-points, light settings) on 16 vCPUs (AMD EPYC), summing to 27 min.", "r²SCAN single point with band energies (12 atoms, 540 k-points, bands at 220 k-points, spin-polarised): 32 s on 16 vCPUs (AMD EPYC).", "Together these used 20 vCPU-hours."]}}